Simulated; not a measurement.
{"formula": "C12H16N6O2", "space_group": "C2/c", "property": "refractive index and optical absorption", "method": {"name": "r²SCAN+rVV10 by independent particles, moved to HSE06's gap, without excitons, local fields, phonons or spin–orbit coupling", "program": "dft", "known_error": "In our tests on three crystals of molecules or rare-gas atoms the refractive index was 6 to 9% too high, partly because their relaxed cells are denser than the measured ones."}, "notes": ["Local fields, which are strong in a molecule or a molecular ion, would lower the index most along its bonds, and can halve the birefringence, though they hardly changed a carbonate's.", "The onsets rest on HSE06's gap, which is too narrow in such crystals, and leave out excitons, which lower a real edge and so take back much of that error, or reverse it. In our two tests, that gap lay 0.3 and 0.4 eV above the measured edge of absorption.", "Coordinates of k are in the reciprocal axes of the conventional cell.", "The remaining notes are on the crystal's structure and ground state.", "In a crystal of molecules, the gap in r²SCAN+rVV10 was typically 35 to 45% narrower than by G₀W₀ in our tests."], "values": {"refractive_index_at_long_wavelengths": 1.75, "electronic_permittivity": 3.06, "refractive_index_at_589_nm": 1.81, "refractive_index_at_589_nm_by_polarisation": {"along b": 1.53, "at 30° from c": 1.79, "at 11° from a": 2.05}, "birefringence_at_long_wavelengths": 0.433, "birefringence_at_589_nm": 0.521, "abbe_number": 16, "onset_of_direct_absorption_at_1_per_μm_eV": 3.96, "onset_above_band_gap_eV": 0.03, "onset_of_direct_absorption_at_10_per_μm_eV": 4.04, "direct_absorption_at_589_nm_per_μm": 0, "efficiency_of_an_ideal_solar_cell_0.5_μm_thick_by_direct_absorption_percent": 0.0}, "structure": {"cell": {"a": 9.704, "b": 14.099, "c": 10.048, "beta": 109.36}, "sites": [["C", "8f", 0.0391, 0.1099, 0.0779], ["C", "8f", 0.0587, 0.0833, 0.2192], ["C", "8f", 0.1168, 0.1706, 0.6434], ["C", "8f", 0.2022, 0.0608, 0.2963], ["C", "8f", 0.2197, 0.4117, 0.89], ["C", "8f", 0.2224, 0.3085, 0.2926], ["H", "8f", 0.0052, 0.4258, 0.8784], ["H", "8f", 0.0495, 0.234, 0.6358], ["H", "8f", 0.0811, 0.1167, 0.7026], ["H", "8f", 0.13, 0.3907, 0.0436], ["H", "8f", 0.1584, 0.3737, 0.2808], ["H", "8f", 0.1864, 0.2588, 0.3576], ["H", "8f", 0.2016, 0.2759, 0.1892], ["H", "8f", 0.2299, 0.0402, 0.4057], ["O", "8f", 0.095, 0.1356, 0.5027], ["N", "8f", 0.1096, 0.4114, 0.9432], ["N", "8f", 0.146, 0.1123, 0.0237], ["N", "8f", 0.1868, 0.4372, 0.754]], "relaxed_in": "r²SCAN+rVV10", "starting_structure": "a measured one from the Crystallography Open Database"}, "ground_state": {"method": "r²SCAN+rVV10", "program": "dft", "energy_above_hull_meV_per_atom": 168, "magnetic_order": "none"}, "notes_on_the_results": {"notes": ["Every transition is moved up by 0.80 eV, which makes the least direct gap 3.94 eV, as in HSE06. That is also its band gap, to within 0.02 eV.", "The transition across r²SCAN+rVV10's least direct gap, at a point near k = (0.37, 0, 0), is weak: its Kane energy 2|p|²/m is 0.01 eV, as a mean over polarisations. The first transition at that point whose mean Kane energy is 1 eV or more lies 0.13 eV higher. But absorption is strong just above that gap, so the transition across the least direct gap doesn't describe the edge.", "Some polarisation reaches 1 per μm at 3.94 eV, and at 4.16 eV all of them do, a spread of 0.21 eV. The first polarisation lies at 8° from a and the last perpendicular to the ab plane, 84° apart.", "Up to 11 eV, the mean ε₂, smoothed by 0.1 eV, has peaks of 5.0 at 4.2 eV, 0.53 at 5.5 eV, 2.6 at 6.5 eV and 2.1 at 7.5 eV.", "The remaining notes are on the crystal's structure and ground state.", "Its volume ends 5% smaller than in the measured structure from which it began. The calculation leaves out thermal and zero-point expansion."]}, "run_times": {"this_property": ["HSE06 single point with band energies (72 atoms, 8 k-points, bands at 6 k-points): 38 s on 16 vCPUs (Intel Xeon).", "r²SCAN+rVV10 single point with independent-particle optics (72 atoms, 30 k-points, 270 bands, k·p interpolation between the k-points): 90 s on 16 vCPUs (Intel Xeon).", "r²SCAN+rVV10 single point with independent-particle optics (72 atoms, 30 k-points, 1 k-point for the optics, 98 empty bands): 44 s on 16 vCPUs (Intel Xeon).", "Together these used 46 vCPU-minutes."]}}